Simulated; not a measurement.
{"formula": "Am3O4Br", "space_group": "Cmcm", "property": "refractive index and optical absorption", "method": {"name": "r²SCAN by independent particles, moved to HSE06's gap, without excitons, local fields, phonons or spin–orbit coupling", "program": "dft", "known_error": "In our test on PbTe, whose gap spin–orbit coupling nearly closes, this method falsely made it a solar cell of 28% efficiency."}, "notes": ["Spin–orbit coupling, which is left out, splits a partly filled f shell, and may change the gap and this spectrum markedly.", "The onsets share the error of HSE06's gap. We have no test on such magnets, and in our tests on four magnetic dioxides of actinides HSE06 missed the measured gap by 0.3 eV on average.", "The remaining notes are on the crystal's structure and ground state.", "Nearly all the compounds of Am from which the hull is built are copies of like elements' compounds, so a missing competing phase is likelier than usual.", "A partly filled 5f shell has several states in r²SCAN, and a calculation can end in one that is up to 0.1 eV per atom above the lowest, with another gap and another ranking of the magnetic orders. In our tests against measurement, r²SCAN bound trivalent americium too weakly, by about 0.8 eV for each Am atom, and tetravalent by 0.4. So it can make americium divalent where it really isn't.", "The ground state's moments on americium are the spins alone, without the orbital moments that spin–orbit coupling brings. In trivalent americium, the usual kind, the orbital moment cancels the spin, so americium may really have no moment.", "r²SCAN puts the filled 5f levels of americium too high and the empty ones too low, so the real gap may be much wider than r²SCAN's, as it was by 1.5 to 2 eV in our tests of three dioxides.", "The ground state's two gaps alone don't show whether spin–orbit coupling has inverted the bands.", "With spin–orbit coupling a gap in r²SCAN is usually too narrow, unless the bands are inverted, so it needn't be nearer the real one than the gap without.", "r²SCAN can choose the wrong magnetic order, or give one to a crystal that really has none."], "caution": "Some of these results are doubtful; see the notes after them.", "values": {"refractive_index_at_long_wavelengths": 2.34, "electronic_permittivity": 5.46, "refractive_index_at_589_nm": 2.65, "refractive_index_at_589_nm_by_polarisation": {"along a": 2.57, "along b": 2.57, "along c": 2.81}, "birefringence_at_long_wavelengths": 0.149, "birefringence_at_589_nm": 0.239, "abbe_number": null, "onset_of_direct_absorption_at_1_per_μm_eV": 2.61, "onset_above_band_gap_eV": 0.03, "onset_of_direct_absorption_at_10_per_μm_eV": 2.66, "direct_absorption_at_589_nm_per_μm": 0, "efficiency_of_an_ideal_solar_cell_0.5_μm_thick_by_direct_absorption_percent": 10.2}, "structure": {"cell": {"a": 4.213, "b": 12.106, "c": 11.848}, "sites": [["Am", "4c", 0, 0.3729, 0.25], ["Am", "8f", 0, 0.3258, 0.5983], ["O", "4c", 0, 0.5651, 0.25], ["O", "4c", 0, 0.8046, 0.25], ["O", "8f", 0, 0.2645, 0.087], ["Br", "4a", 0, 0, 0]], "relaxed_in": "r²SCAN", "starting_structure": "a guess, made by putting other elements into another crystal's structure, with its cell estimated from like compounds, by learned potentials and a fit to DFT's volumes"}, "ground_state": {"method": "r²SCAN", "program": "dft", "energy_above_hull_meV_per_atom": 0, "magnetic_order": "ferromagnetic"}, "notes_on_the_results": {"notes": ["Spin–orbit coupling takes much of r²SCAN's gap, so this spectrum, which lacks it, may be far from the real one.", "Every transition is moved up by 2.16 eV, which makes the least direct gap 2.61 eV, as in HSE06. The band gap in HSE06 is 2.58 eV, and without phonons nothing is absorbed between the two.", "The transition across r²SCAN's least direct gap, at Γ, is weak: its Kane energy 2|p|²/m is 0.02 eV, as a mean over polarisations (0.05 along a, 0.00 along b and 0.00 along c). That is summed over the 2 transitions within about 0.03 eV of the lowest. No transition at that point up to 3.0 eV higher has a mean Kane energy of 1 eV. But absorption is strong just above that gap, so the transition across the least direct gap doesn't describe the edge.", "The polarisations' onsets lie close together: their spread, from where one reaches 1 per μm to where all do, is 0.02 eV.", "Up to 10 eV, the mean ε₂, smoothed by 0.1 eV, has peaks of 10 at 3.0 eV and 2.9 at 6.4 eV.", "The mean index rises by 0.6571 from 656 to 486 nm, for an Abbe number of 2.5, which doesn't count, since the crystal absorbs at or near those wavelengths.", "Sunlight (AM1.5G) offers 5.3 mA/cm² above the band gap of 2.58 eV, of which a film 500 nm thick on a mirror, with no reflection at its front, absorbs 4.9. With only the radiative loss of a perfect absorber with that gap, a film's efficiency would be 10.2%. That is as uncertain as the absorption near the edge.", "The shift exceeds the gap that it corrects, so the strength of the absorption near the edge is uncertain. Where that absorption is strong, the index is uncertain too, even at long wavelengths. In a magnet one shift for all transitions is crude, and those within an ion's own shell, which colour many such crystals, are missing. With Am, spin–orbit coupling could lower the edge by anything from almost nothing to about 1.2 eV, and no value from this spectrum is corrected for that. If p, d or f levels of Am form a band edge, spin–orbit coupling mixes them, which can brighten a weak or forbidden transition, though not one that parity forbids. r²SCAN misplaces the f levels of Am, so the transitions from or to them are unreliable."]}, "run_times": {"this_property": ["HSE06 single point with band energies, 2 runs (16 atoms, 24 k-points, bands at 6 k-points, spin-polarised): 3.6 to 5.9 min each on 16 vCPUs (AMD EPYC).", "PBEsol+U single point, 2 runs (16 atoms, 12 k-points, spin-polarised): 19 to 27 s each on 4 vCPUs (Intel Xeon).", "PBEsol+U search for the lowest filling of the orbitals (16 atoms, 12 k-points, spin-polarised, light settings): 11 min on 4 vCPUs (Intel Xeon).", "r²SCAN single point with independent-particle optics, 2 runs (16 atoms, 180 k-points, spin-polarised): 52 s (1 k-point for the optics, 92 empty bands) and 9.2 min (132 empty bands, k·p interpolation between the k-points) on 16 vCPUs (AMD EPYC).", "Together these used 6.0 vCPU-hours."]}}